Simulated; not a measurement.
{"formula": "MgTe", "space_group": "F-43m", "property": "point defect", "of": {"defect": "O on Te's site"}, "method": {"name": "HSE06 supercell at one k-point, with the atoms held where r²SCAN+rVV10 left them after a search in PBEsol, and corrected for its size", "program": "VASP 6.6.1, with our DFT code for the band gap and the permittivities, and pydefect 0.10.1 for the correction", "known_error": "This sort of defect wasn't checked systematically, but donors' levels deeper than 0.1 eV were 0.3 eV from measured ones on average, and anion vacancies' 0.5 eV; it binds localised holes less deeply than our study in r²SCAN, by up to 2 eV in the widest gaps."}, "notes": ["Charges from +2 to −4 were calculated, in a supercell of 54 atoms whose images lie 13.7 Å apart. There, at one mean-value k-point, away from Γ, VASP relaxed 21 defect structures with PBEsol, and then, with r²SCAN+rVV10, the best at each charge that the defect held. A relaxation stops, often at its first step in the second functional, once it is predicted to gain under 4 meV more in the first or 8 meV in the second, and that gain is counted. One that runs out of steps may have up to 50 meV left. The size correction (after Kumagai and Oba) uses a static permittivity of 7.2.", "An electron that might trap itself beside it wasn't sought. Only the nearest neighbours are listed, so longer bonds may be left out.", "The remaining notes are on the crystal's structure and ground state.", "The gap in r²SCAN+rVV10 is typically 20 to 30% too narrow, by our tests.", "With spin–orbit coupling a gap in r²SCAN+rVV10 is usually too narrow, so it needn't be nearer the real one than the gap without."], "caution": "Some of these results are doubtful; see the notes after them.", "structure": {"cell": {"a": 6.441}, "sites": [["Mg", "4a", 0, 0, 0], ["Te", "4c", 0.25, 0.25, 0.25]], "relaxed_in": "r²SCAN+rVV10", "starting_structure": "a calculated one from the Open Quantum Materials Database"}, "values": {"host_band_gap_eV": 3.33, "stable_charges": [0, -1], "transition_levels": [{"charges": "0/-1", "above_valence_band_eV": 2.82, "below_conduction_band_eV": 0.51}]}, "ground_state": {"method": "r²SCAN+rVV10", "program": "our DFT code", "energy_above_hull_meV_per_atom": 0, "magnetic_order": "none"}, "notes_on_the_results": {"notes": ["VASP then ran HSE06 on four of the defect's structures and on the perfect cell, with the atoms held. Those are the states that were stable in r²SCAN or might become so, and the hybrid hasn't tested any other charge. The valence-band top is the perfect cell's highest level, moved by r²SCAN's step from its k-point to the true top, and the gap of 3.3 eV is HSE06's by our DFT code. These values leave out spin–orbit coupling, which narrows the ground state's gap by 0.26 eV.", "As the Fermi level rises through the gap, the defect's charge goes from 0 to −1. (0/−1) lies 2.82 eV above the valence-band top and 0.51 eV below the conduction-band bottom. No positive state was found to be stable in the gap (though the crossing (+1/0) lies only 0.09 eV inside the valence band).", "Counting from the valence-band top, the study from r²SCAN+rVV10's energies, in the same gap, has (+1/0) at 0.19 eV; (0/−1) at 2.84 eV. That study's energy at a charge of +1 isn't plain r²SCAN's, whose self-interaction tends to spread a carrier. The trapped hole's energy is taken from its orbital, as calculated in the same structure without that carrier.", "At a charge of 0, it has 4 Mg at 2.14 Å, where Te had 4 Mg at 2.79 Å. At a charge of −1, with one unpaired electron and 56% of the atoms' spin on four Mg and two Te, it has 4 Mg at 2.08 Å, where Te had 4 Mg at 2.79 Å, and 4 Mg atoms have moved 0.7 Å towards the defect's site.", "HSE06 often makes so wide a gap too narrow, by a few tenths of an eV or, in the widest, by over 2 eV, so levels may lie further from one edge or both than is given, and one just inside the true gap may be missed."]}, "run_times": {"this_property": ["Our DFT code, r²SCAN single point, 2 runs (2 atoms): 3 s (5×5×5 k-mesh) and 4 s (8×8×8 k-mesh) on 4 vCPUs (Intel Xeon).", "Our DFT code, r²SCAN single point with band energies, 3 runs (2 atoms): from 3 s (5×5×5 k-mesh, bands at 11 k-points) to 6 s (7×7×7 k-mesh, bands at 4 k-points) on 4 vCPUs, summing to 13 s.", "Our DFT code, HSE06 single point (2 atoms, 4×4×4 k-mesh): 6 s on 16 vCPUs (AMD EPYC).", "Our DFT code, r²SCAN DFPT Γ-point phonons, permittivity and Born charges with their ground state (2 atoms, 5×5×5 k-mesh, further k-points of its own for the field's response): 11 s on 4 vCPUs (AMD EPYC).", "pydefect, finite-size charge corrections, 31 runs: 2 to 4 s each on 4 vCPUs, summing to 79 s.", "Its runs, timed or not, include those on the perfect crystal, and the semilocal search for the defect's structures."]}}